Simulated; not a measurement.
{"formula": "Sc2Rh2Al", "space_group": "Immm", "property": "relaxed structure and formation energy", "method": {"name": "r²SCAN", "program": "dft", "known_error": "On alloys and other crystals with few anions or none in our tests, it missed measured formation enthalpies by 0.05 eV per atom and volumes by 1.5% on average. Its competing phases and elements may have used any of our builds. Put on one zero, their energies agreed within 0.13 meV per atom in nine of ten, but about one magnetic run in fifty ended in another state."}, "notes": ["A learned potential took the relaxation's first steps, and DFT finished it. No distortion of lower symmetry was looked for, except any that an order of spins or orbitals brings, so the crystal may be unstable against one.", "The hull is built from a list of measured and predicted phases of these elements, in the same method. Most of those were relaxed by a learned potential and then loosely by DFT, which in a few left the potential's cell as it was.", "In our tests the cohesive energies of 22 transition metals missed by 0.4 eV per atom on average, and a compound carries its elements' errors in proportion.", "The states at the Fermi level are averaged over about 0.1 eV.", "The formation energy is relative to hcp Sc (ferromagnetic in r²SCAN, unlike the real metal; the moments lower that metal by about 40 meV per Sc atom), fcc Rh and fcc Al.", "Our list of phases has no other structure of this formula, so none was compared."], "structure": {"cell": {"a": 4.031, "b": 5.625, "c": 7.726}, "sites": [["Sc", "4i", 0, 0, 0.2994], ["Rh", "4g", 0, 0.2606, 0], ["Al", "2b", 0, 0.5, 0.5]], "relaxed_in": "r²SCAN", "before_relaxation": {"source": "a calculated one from the Alexandria database", "space_group": "Immm", "cell": {"a": 4.053, "b": 5.65, "c": 7.767}, "sites": [["Sc", "4i", 0, 0, 0.2995], ["Rh", "4g", 0, 0.2608, 0], ["Al", "2b", 0, 0.5, 0.5]]}}, "values": {"formation_energy_eV_per_atom": -0.959, "energy_above_hull_meV_per_atom": 73, "cohesive_energy_eV_per_atom": 5.46, "band_gap_eV": 0.0, "states_at_fermi_level_per_eV_per_atom": 0.49, "unenhanced_sommerfeld_coefficient_mJ_per_K2_per_mol_of_atoms": 1.14, "density_g_per_cm3": 6.12, "volume_Å3_per_atom": 17.52, "magnetic_order": "none", "dimensions_of_bonding": 3, "is_polar": false, "nearest_neighbours_Å": {"Rh–Al": 2.49, "Sc–Rh": 2.74}, "neighbours": {"Sc": "6 Rh (2 at 2.74 and 4 at 2.88 Å), 4 Al (2 at 3.07 and 2 at 3.21 Å) and 5 Sc (1 at 3.10 and 4 at 3.54 Å)", "Rh": "2 Al at 2.49 Å, 2 Rh at 2.69 and 2.93 Å and 6 Sc (2 at 2.74 and 4 at 2.88 Å)", "Al": "4 Rh at 2.49 Å and 8 Sc (4 at 3.07 and 4 at 3.21 Å) [distorted icosahedron]"}, "lowest_mixture_of_other_formulas": [{"formula": "ScRh", "space_group": "Pm-3m", "share_of_atoms": 0.45, "formation_energy_eV_per_atom": -1.075, "structure_is_from": "the Materials Project"}, {"formula": "Sc6Rh5Al7", "space_group": "P6_3/mcm", "share_of_atoms": 0.45, "formation_energy_eV_per_atom": -0.96, "structure_is_by_analogy": true}, {"formula": "ScRh2Al", "space_group": "Fm-3m", "share_of_atoms": 0.1, "formation_energy_eV_per_atom": -1.161, "structure_is_from": "the Materials Project"}], "energy_above_that_mixture_meV_per_atom": 73}, "notes_on_the_results": {"notes": ["No lower state came from starting with parallel or opposed spins."]}, "run_times": {"relaxation_and_ground_state": ["The learned potential PET-MAD, first guess at the structure, which DFT may not use (5 atoms): 8 s on 4 vCPUs (AMD EPYC).", "r²SCAN single point, 10 runs: from 8 s (5 atoms, 96 k-points, spin-polarised) to 33 s (10 atoms, 250 k-points, spin-polarised, light settings) on 4 vCPUs (Intel Xeon), summing to 2.8 min.", "r²SCAN single point, 2 runs (10 atoms, 250 k-points, spin-polarised, light settings): 11 to 12 s each on 16 vCPUs (Intel Xeon).", "r²SCAN relaxation (5 atoms, 576 k-points, 6 steps): 19 s on 4 vCPUs (Intel Xeon).", "r²SCAN single point with band energies (5 atoms, 576 k-points, bands at 356 k-points): 22 s on 4 vCPUs (Intel Xeon).", "Together these used 20 vCPU-minutes."]}}